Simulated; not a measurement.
{"formula": "Na3I2Br", "space_group": "I4/mmm", "property": "spin–orbit splittings at the band edges", "method": {"name": "r²SCAN with spin–orbit coupling", "program": "dft", "known_error": "In our tests on 11 semiconductors with no atom heavier than tellurium, r²SCAN's split-off energies were typically 5% under the measured ones (in Carrier and Wei, arXiv:cond-mat/0403409), while its gaps are usually too narrow, and its spin splittings have had only one test against measurement (Sakano et al., arXiv:1205.3005)."}, "notes": ["The bands, and so the gap, were made self-consistent with spin–orbit coupling, with no atom moved.", "The crystal has an inversion, which with time reversal keeps every level twofold, so no band's spins are split.", "The remaining notes are on the crystal's structure and ground state.", "The gap of a halide in r²SCAN+rVV10 is typically 25 to 35% too narrow, by our tests.", "With spin–orbit coupling a gap in r²SCAN+rVV10 is usually too narrow, so it needn't be nearer the real one than the gap without."], "structure": {"cell": {"a": 4.428, "c": 18.684}, "sites": [["Na", "2a", 0, 0, 0], ["Na", "4e", 0, 0, 0.3415], ["I", "4e", 0, 0, 0.1664], ["Br", "2b", 0, 0, 0.5]], "relaxed_in": "r²SCAN+rVV10", "starting_structure": "a calculated one from the Alexandria database"}, "values": {"r²SCAN_gap_without_the_coupling_eV": 4.53, "r²SCAN_gap_with_the_coupling_eV": 4.21, "valence_top_at": "Γ", "conduction_bottom_at": "Γ", "valence_spin_splitting_meV": 0, "valence_spin_splitting_coefficient_α_eV_Å": 0, "conduction_spin_splitting_meV": 0, "conduction_spin_splitting_coefficient_α_eV_Å": 0}, "ground_state": {"method": "r²SCAN+rVV10", "program": "dft", "energy_above_hull_meV_per_atom": 15, "magnetic_order": "none"}, "notes_on_the_results": {"notes": ["Without the coupling, the valence edge at Γ has three levels within 109 meV. With it, the second pair of levels there lies 95 meV lower than the first, and the third 553 meV lower. The closest fit to one threefold level has a split-off energy of 497 meV. That doesn't count as a value, since without the coupling another level lies 495 meV lower, and the coupling here may be strong enough to mingle the two.", "Without the coupling, the conduction edge isn't a threefold level that lies clear of the other bands, so it gets no split-off energy."]}, "run_times": {"this_property": ["r²SCAN single point, 2 runs (6 atoms): 4 s (75 k-points) and 4 s (243 k-points) on 4 vCPUs (AMD EPYC).", "r²SCAN single point with band energies, 2 runs (6 atoms, 75 k-points): 3 s (bands at 3 k-points) and 5 s (bands at 54 k-points) on 4 vCPUs (AMD EPYC).", "r²SCAN+SOC single point with band energies (6 atoms, 75 k-points, with a search for the band edges over many further k-points): 5 s on 16 vCPUs (Intel Xeon).", "Together these used 2.4 vCPU-minutes."]}}